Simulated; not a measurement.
{"material": "amorphous In₄₇Zn₂₇W₁₆Ga₁₀ oxide", "nominal_atomic_percent": {"Ga": 3.84, "In": 18.04, "O": 61.61, "W": 6.14, "Zn": 10.36}, "how_its_cells_were_made": "The learned potential PET-MAD-S 1.6 cooled 6 melts of about 100 atoms (starting temperature 3000 to 3400 K) at 66 to 76 K/ps, with its pressure corrected to DFT's, to 45% of their starting temperature, and then to 300 K in a few ps. VASP, in r²SCAN+rVV10 without spin, then relaxed each glass's atoms and volume at 0 K. Springs kept the hot anions from pairing. So fast a quench leaves more disorder than a real glass has, and the composition may really crystallise or unmix.", "cell": "Number 4 of 6. One cell's values scatter about the glass's.", "atoms_in_the_cell": {"Ga": 4, "In": 18, "O": 61, "W": 6, "Zn": 10}, "structure": {"method": "A learned potential's quench, last relaxed in r²SCAN+rVV10 by our DFT code.", "cubic_cell_side_angstrom": 10.724, "positions_angstrom": {"Ga": [[0.25, 4.05, 2.85], [8.02, 1.79, 9.35], [2.46, 0.1, 0.54], [1.81, 1.64, 8.84]], "In": [[4.81, 2.62, 8.36], [9.68, 2.08, 5.77], [0.61, 8.92, 9.74], [8.6, 4.42, 0.54], [5.01, 1.8, 0.57], [8.36, 9.33, 4.1], [4.17, 6.09, 8.39], [1.03, 10.54, 6.31], [4.25, 5.22, 5.41], [1.57, 3.7, 6.29], [8.27, 1.79, 2.44], [8.76, 9.55, 7.63], [5.81, 6.99, 3.22], [4.55, 8.51, 0.28], [2.37, 2.14, 3.37], [7.25, 4.64, 7.77], [6.74, 0.93, 6.27], [9.15, 6.1, 4.87]], "O": [[2.44, 9.03, 0.06], [7.97, 1.98, 4.6], [4.79, 9.05, 6.34], [0.7, 5.7, 5.38], [4.05, 6.92, 4.32], [1.78, 6.44, 2.08], [7.26, 3.5, 1.88], [10.13, 0.02, 4.99], [8.8, 1.04, 0.1], [9.82, 7.28, 6.61], [3.31, 3.35, 5.07], [4.85, 0.79, 7.22], [4.35, 1.85, 2.64], [1.67, 8.28, 6.05], [6.78, 8.75, 0.42], [9.92, 3.01, 1.69], [9.77, 7.85, 3.8], [2.84, 2.86, 7.83], [0.37, 3.05, 4.45], [6.24, 3.04, 6.7], [6.2, 1.72, 9.63], [10.46, 5.42, 0.01], [10.55, 8.15, 0.96], [7.04, 8.44, 8.12], [8.18, 6.2, 8.78], [4.99, 9.9, 9.33], [5.83, 4.82, 4.0], [7.5, 6.2, 0.53], [0.54, 1.88, 7.1], [8.37, 0.99, 7.68], [0.9, 6.96, 8.72], [5.68, 6.0, 6.8], [8.39, 3.58, 9.32], [4.29, 10.45, 1.25], [3.23, 1.5, 10.2], [7.54, 9.74, 5.92], [0.85, 3.13, 9.82], [3.35, 8.05, 8.36], [6.35, 9.24, 3.18], [0.88, 0.4, 10.02], [2.6, 5.37, 10.01], [3.77, 9.72, 3.6], [1.37, 0.82, 1.94], [2.29, 0.73, 4.93], [10.06, 5.63, 2.88], [0.36, 4.82, 7.75], [8.58, 4.41, 5.96], [5.42, 4.5, 9.05], [5.54, 7.09, 9.69], [7.34, 7.24, 4.64], [9.08, 10.5, 2.5], [5.46, 0.86, 4.59], [4.69, 6.74, 1.49], [0.03, 9.52, 7.82], [2.7, 5.68, 6.89], [1.95, 3.83, 2.26], [4.62, 3.96, 0.95], [6.54, 0.73, 1.81], [2.5, 10.67, 7.85], [1.29, 8.79, 3.21], [9.0, 8.68, 9.76]], "W": [[7.51, 7.57, 9.76], [5.15, 10.65, 3.05], [0.35, 7.4, 2.45], [4.05, 9.64, 7.87], [0.91, 4.92, 9.51], [0.83, 6.85, 6.82]], "Zn": [[7.94, 10.17, 0.83], [5.43, 3.57, 2.65], [2.82, 8.3, 4.44], [3.11, 5.16, 1.38], [6.35, 7.84, 6.31], [10.69, 1.63, 0.49], [0.28, 10.53, 3.21], [7.05, 3.7, 4.95], [3.82, 1.51, 5.76], [5.69, 5.39, 0.2]]}}, "density": {"method": "The volume that VASP's r²SCAN+rVV10 gave after the learned potential's quench.", "known_error": "It was 4% from the measured density (root mean square) in 45 oxide glasses and dense films.", "g_per_cm3": 6.84}, "thermal_conductivity": {"method": "Calculated by the harmonic theory of Allen and Feldman, in r²SCAN+rVV10 without spin, by our plane-wave PAW DFT code. That relaxed the cell's atoms again at its volume, to 0.003 eV/Å, and found its force constants by perturbation theory, at 500 eV and Γ. They were interpolated to 4×4×4 wavevectors, with the long-ranged forces of the Born charges. A mode's diffusivity sums its couplings to the others by the heat flux, and we gave that sum's delta function a Gaussian's standard deviation of 1 meV, which is four spacings of the lower half of the modes. The modes have Bose–Einstein statistics, and the structure is frozen at every temperature. Anharmonicity, the long free paths of sound waves, any electrons' heat and a film's interfaces are left out.", "known_error": "It usually reads low, and it failed its check on films. For about 55 bulk oxide glasses at room temperature, it gave a median 0.8 of the measured value, and 0.65 to 1.1 for eight in ten. About a quarter of those were measured as diffusivities, which we multiplied by our own heat capacities. For 19 oxide and nitride films the median was 0.8 too, but that range was 0.5 to 1.6, and it predicted the changes between one laboratory's films no better than assuming none. In–Zn and In–Ga–Zn oxides read 0.45 to 0.75, and no oxide of Hf or Zr could be checked. Other temperatures are nearly unchecked, and the cold values can be much lower still, as Si₃N₄'s was at 100 K.", "at_300_k_w_per_m_k": 0.749, "along_x_y_and_z_at_300_k_w_per_m_k": [0.734, 0.77, 0.744], "by_temperature_w_per_m_k": {"100 K": 0.421, "150 K": 0.553, "200 K": 0.644, "250 K": 0.706, "300 K": 0.749, "400 K": 0.802, "500 K": 0.83, "600 K": 0.847}}, "dielectric_response": {"method": "Perturbation theory in r²SCAN+rVV10 by our DFT code, on a shifted 2×2×2 mesh, with the ions' part from the harmonic modes at Γ. One soft mode can dominate that part in a cell.", "known_error": "These weren't themselves checked against measurements. In 356 oxide cells both constants were a median 2% above those of a method in VASP, whose static constant erred by about 25% against measured oxides. That one was 1.6 to 1.8 times too high for five of nine films with much La or Zr, and only 0.4 to 0.6 of the four highest measured constants, those of Nb₂O₅, SrTa₂O₆, LaLuO₃ and a bismuth borate.", "electronic_dielectric_constant": 4.4, "static_dielectric_constant": 17.8, "mean_born_charges_e": {"Ga": 3.09, "In": 3.38, "O": -2.13, "W": 5.67, "Zn": 2.25}}, "run_times": ["r²SCAN+rVV10 relaxation, perturbation theory with a field and Allen–Feldman sums in our DFT code (99 atoms): 582 s on 16 vCPUs (AMD EPYC)."]}